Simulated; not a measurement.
{"material": "amorphous Hf₀.₅Sc₀.₅O₁.₅N₀.₁₇ on monolayer MoTe₂", "family": "amorphous insulators on monolayer channels", "design": {"channel": "MoTe2", "host": "Hf", "guest": "Sc", "share": 0.5, "nitrogen": 0.1}, "what": "one periodic stack of amorphous Hf₀.₅Sc₀.₅O₁.₅N₀.₁₇ and monolayer MoTe₂, with two interfaces", "formula": "Hf27Mo12Sc27H8N9O85Te24", "method": "A stack is periodic, with one perfect trigonal prismatic sheet of 12 formula units between the two faces of a film of the insulator. The film was melted and quenched alone by the learned potential PET-MAD, with every mass set to 25 u, and four hydrogens on each face, which extra anions balance (two H₂O in an oxide). Restraints kept it within 21 Å, the anions apart, and each hydrogen on an anion near its face. That potential, with D3's dispersion, laid the sheet on the film and set the stack's height. Then r²SCAN+rVV10 relaxed its atoms for up to about eight steps at Γ, and r²SCAN at one other k-point lined up the sheet and the film's middle by the potentials at their atoms. The insulator's edges are medians over 6 cells of the glass alone, which PET-MAD quenched and r²SCAN relaxed. They are from PBE0 with 1/ε∞ of exact exchange, in one snapshot of PET-MAD's zero-point and 300 K vibrations. The sheet is cut from the 2H crystal, as r²SCAN+rVV10 relaxes that. Its edges are the free sheet's in HSE06, each moved as spin–orbit coupling moves r²SCAN's. The code is our DFT code, but for the crystal, the spin–orbit shifts and the glass's ε∞, which are VASP's.", "check_against_measurements": {"summary": "This method failed its check, against 20 barriers for holes by photoemission on MoS₂ and WS₂ of one or more layers. A change of insulator was 1.31 eV off (root mean square), where 0.5 was allowed and predicting no change gives 1.28. The values were 1.0 eV off, and the worst, one each of TiO₂ and ZnO, 2.5 eV. Three changes of channel on silica were 0.95 eV off, against 0.57. Six conduction edges by internal photoemission were from 0.4 eV too low to 1.4 eV too high. These figures are from before hydrogen was tethered to the anions in the melt. The channel's gap, which the barrier for electrons subtracts, is unchecked, as are the density, the permittivity and the bonds.", "properties": {}}, "caveats": ["The barriers rest on the dipoles of the film's faces, which the potential and the assumed amount of hydrogen set, and the standard errors leave that out. The potential feels no long-range field, and nothing keeps a film unpolarised. So a stack's barriers are for the film's middle, between faces whose own can differ by 2 eV. An insulator that is grown on a sheet may meet it quite differently, and its screening of the sheet's gap isn't included.", "A stack has a gap if r²SCAN gives it over 0.3 eV at its one k-point. The others are averaged in, and the mean is unsound if they are the majority.", "By our own rule, a cell is partly crystallised if its cations' strongest Bragg peak is over half a perfect crystal's. Glassy ones have 0.15 to 0.4 of it, and some lie between.", "The hybrid's gaps of these glasses can miss those of real films by about 2 eV either way. Silica's is 9.9 eV against a measured 8.9 (Afanas'ev and Stesmans, 2000).", "The quick quench leaves defects in some films, such as molecules of water, or silicon with under four anions."], "this_stack": {"electron_barrier_ev": 2.025, "hole_barrier_ev": 1.657, "r2scan_gap_at_one_k_point_ev": 1.515}, "mean_of_all_stacks": {"electron_barrier_ev": 1.89, "hole_barrier_ev": 1.794, "percent_with_a_gap": 100.0}, "partly_crystallised": false, "strongest_bragg_peak_of_the_cations": 0.362, "closest_pair_across_without_hydrogen": {"atoms": "Te–O", "angstrom": 3.13}, "hydrogens_on_no_anion": 0, "oxygens_with_two_or_more_hydrogens": 0, "quench_ps": 14.1, "structure_from_learned_potential": {"lattice_angstrom": [[12.271, 0.0, 0.0], [-6.135, 10.627, 0.0], [0.0, 0.0, 24.247]], "sites_fractional": [["Mo", 0.1836, 0.6937, 0.0728], ["Te", 0.8519, 0.3591, 0.0008], ["Te", 0.8515, 0.3612, 0.1491], ["Mo", 0.3508, 0.0307, 0.0726], ["Te", 0.0171, 0.6935, 0.9994], ["Te", 0.0181, 0.6937, 0.1478], ["Mo", 0.1834, 0.193, 0.0753], ["Te", 0.8522, 0.8622, 0.9994], ["Te", 0.8512, 0.8596, 0.1482], ["Mo", 0.3534, 0.5285, 0.0731], ["Te", 0.0182, 0.1939, 0.0013], ["Te", 0.0164, 0.1926, 0.1499], ["Mo", 0.5183, 0.8615, 0.0731], ["Te", 0.1834, 0.525, 0.9999], ["Te", 0.189, 0.5295, 0.1465], ["Mo", 0.5183, 0.3613, 0.074], ["Te", 0.1835, 0.0284, 0.9996], ["Te", 0.1839, 0.0261, 0.1486], ["Mo", 0.6857, 0.695, 0.0734], ["Te", 0.3502, 0.3594, 0.0008], ["Te", 0.351, 0.3613, 0.1479], ["Mo", 0.8508, 0.027, 0.0749], ["Te", 0.5188, 0.6948, 0.9989], ["Te", 0.5192, 0.6945, 0.1475], ["Mo", 0.6843, 0.194, 0.0747], ["Te", 0.3508, 0.8612, 0.9989], ["Te", 0.3492, 0.8638, 0.1445], ["Mo", 0.8519, 0.5268, 0.074], ["Te", 0.5191, 0.1953, 0.9991], ["Te", 0.5168, 0.1948, 0.148], ["Mo", 0.018, 0.8608, 0.0738], ["Te", 0.6852, 0.5271, 0.9999], ["Te", 0.6857, 0.5281, 0.1478], ["Mo", 0.018, 0.3599, 0.0754], ["Te", 0.6859, 0.0286, 0.9999], ["Te", 0.6832, 0.0266, 0.1487], ["O", 0.5833, 0.5436, 0.7164], ["Sc", 0.4273, 0.2818, 0.4064], ["Sc", 0.8247, 0.1758, 0.5579], ["Sc", 0.548, 0.5706, 0.3448], ["O", 0.784, 0.3285, 0.4022], ["O", 0.0409, 0.9209, 0.3716], ["O", 0.0053, 0.4824, 0.4609], ["O", 0.2112, 0.8281, 0.6431], ["Hf", 0.0843, 0.6678, 0.6108], ["O", 0.174, 0.3371, 0.6579], ["O", 0.5478, 0.7996, 0.5524], ["O", 0.6238, 0.2944, 0.6511], ["Sc", 0.2083, 0.518, 0.7825], ["O", 0.5812, 0.4109, 0.3638], ["O", 0.3009, 0.2482, 0.8826], ["Sc", 0.0624, 0.9008, 0.4553], ["Sc", 0.4039, 0.5601, 0.4564], ["Hf", 0.9414, 0.1626, 0.3248], ["Sc", 0.14, 0.1861, 0.8449], ["N", 0.4383, 0.3458, 0.5952], ["O", 0.1948, 0.0743, 0.6295], ["Sc", 0.2533, 0.6222, 0.2765], ["O", 0.3596, 0.8294, 0.5598], ["O", 0.0135, 0.0271, 0.4922], ["O", 0.0064, 0.513, 0.6591], ["O", 0.0727, 0.5481, 0.253], ["Hf", 0.6587, 0.1584, 0.3543], ["O", 0.1951, 0.9123, 0.7533], ["O", 0.2298, 0.1832, 0.4178], ["O", 0.811, 0.4261, 0.7183], ["O", 0.4382, 0.7772, 0.6666], ["O", 0.3446, 0.537, 0.5369], ["O", 0.6821, 0.1608, 0.508], ["Sc", 0.3325, 0.8399, 0.7005], ["O", 0.4847, 0.2842, 0.4929], ["O", 0.4067, 0.8057, 0.2587], ["Hf", 0.5324, 0.6671, 0.7014], ["Sc", 0.1101, 0.9073, 0.6703], ["O", 0.6507, 0.1271, 0.724], ["Hf", 0.8092, 0.9186, 0.7268], ["Sc", 0.5527, 0.3232, 0.2924], ["O", 0.4437, 0.919, 0.4602], ["O", 0.6836, 0.5333, 0.6184], ["O", 0.7612, 0.1961, 0.8177], ["Sc", 0.5671, 0.1122, 0.6485], ["Hf", 0.0537, 0.0363, 0.5751], ["O", 0.7877, 0.1126, 0.3878], ["Hf", 0.9789, 0.5744, 0.7368], ["O", 0.8382, 0.239, 0.2951], ["Hf", 0.2945, 0.3893, 0.5922], ["O", 0.1996, 0.4084, 0.4479], ["Hf", 0.5315, 0.3893, 0.6721], ["O", 0.9777, 0.1653, 0.8705], ["Hf", 0.8417, 0.2593, 0.7385], ["Sc", 0.2092, 0.2585, 0.7242], ["N", 0.4599, 0.1371, 0.8182], ["O", 0.2589, 0.7284, 0.3428], ["O", 0.8177, 0.8662, 0.4245], ["O", 0.7546, 0.4152, 0.2991], ["O", 0.9406, 0.2088, 0.4915], ["O", 0.4132, 0.5548, 0.6377], ["Sc", 0.9049, 0.5495, 0.5065], ["N", 0.7351, 0.6502, 0.3779], ["O", 0.1913, 0.5775, 0.5976], ["O", 0.9246, 0.3905, 0.5645], ["O", 0.7758, 0.7665, 0.5515], ["Hf", 0.8094, 0.4143, 0.6254], ["O", 0.0187, 0.7149, 0.8022], ["O", 0.1962, 0.3449, 0.7904], ["Hf", 0.8263, 0.0635, 0.8298], ["N", 0.3798, 0.2706, 0.7183], ["O", 0.9272, 0.7271, 0.4765], ["Sc", 0.1947, 0.1029, 0.3383], ["O", 0.2656, 0.6582, 0.8411], ["O", 0.5263, 0.4723, 0.2696], ["O", 0.2539, 0.9074, 0.8727], ["O", 0.1834, 0.6734, 0.7399], ["O", 0.7418, 0.501, 0.4618], ["O", 0.4703, 0.08, 0.5729], ["Sc", 0.9345, 0.3107, 0.4235], ["N", 0.2805, 0.6649, 0.4527], ["O", 0.6231, 0.9532, 0.841], ["O", 0.1282, 0.2175, 0.3086], ["Hf", 0.3881, 0.6897, 0.5928], ["O", 0.9045, 0.0518, 0.5952], ["O", 0.7301, 0.9877, 0.5111], ["O", 0.3209, 0.5236, 0.3069], ["Sc", 0.2181, 0.3817, 0.3573], ["O", 0.9997, 0.8595, 0.5984], ["O", 0.3739, 0.2188, 0.3269], ["O", 0.5529, 0.1493, 0.2863], ["Hf", 0.2578, 0.8241, 0.4924], ["Hf", 0.5468, 0.9781, 0.5334], ["O", 0.2162, 0.2065, 0.5416], ["O", 0.5186, 0.9646, 0.3526], ["Sc", 0.48, 0.7732, 0.8105], ["O", 0.4114, 0.0347, 0.6976], ["O", 0.8677, 0.9878, 0.3066], ["O", 0.01, 0.4273, 0.7632], ["O", 0.5434, 0.1875, 0.4038], ["Hf", 0.3401, 0.1072, 0.7532], ["O", 0.9719, 0.5913, 0.3543], ["O", 0.4071, 0.8797, 0.783], ["Sc", 0.8466, 0.0343, 0.4485], ["O", 0.3942, 0.6175, 0.7614], ["Hf", 0.7511, 0.6901, 0.461], ["Sc", 0.0467, 0.385, 0.624], ["O", 0.1232, 0.3478, 0.554], ["O", 0.1524, 0.8021, 0.4214], ["Hf", 0.2111, 0.7778, 0.8143], ["Sc", 0.1562, 0.513, 0.5121], ["O", 0.1043, 0.6736, 0.5275], ["O", 0.6655, 0.7473, 0.3003], ["O", 0.5714, 0.5688, 0.4924], ["O", 0.8546, 0.2678, 0.6508], ["O", 0.506, 0.7, 0.4003], ["O", 0.2188, 0.9685, 0.5097], ["N", 0.7131, 0.7955, 0.6569], ["O", 0.6252, 0.8092, 0.7588], ["O", 0.2436, 0.9564, 0.3082], ["N", 0.8698, 0.1053, 0.7472], ["Hf", 0.4156, 0.7944, 0.3972], ["Sc", 0.1195, 0.5922, 0.3982], ["Hf", 0.5884, 0.4449, 0.5428], ["Hf", 0.8399, 0.8272, 0.3421], ["O", 0.8631, 0.9159, 0.8095], ["O", 0.0808, 0.9909, 0.8671], ["Sc", 0.4103, 0.9709, 0.2926], ["O", 0.944, 0.7749, 0.2899], ["N", 0.9532, 0.8871, 0.7128], ["O", 0.7173, 0.3859, 0.5478], ["O", 0.9004, 0.5989, 0.5859], ["Sc", 0.1012, 0.8017, 0.3402], ["O", 0.0117, 0.1795, 0.4026], ["Hf", 0.9344, 0.4359, 0.3011], ["Hf", 0.0224, 0.8974, 0.7904], ["Sc", 0.3536, 0.1476, 0.5562], ["O", 0.6589, 0.032, 0.605], ["Sc", 0.7708, 0.503, 0.375], ["Hf", 0.7253, 0.8859, 0.5824], ["O", 0.9697, 0.6935, 0.6785], ["Hf", 0.5772, 0.0694, 0.7979], ["Hf", 0.8294, 0.7181, 0.6292], ["O", 0.3998, 0.4424, 0.3968], ["Sc", 0.6531, 0.2837, 0.4694], ["O", 0.1587, 0.0983, 0.7711], ["Hf", 0.1241, 0.229, 0.4747], ["N", 0.0552, 0.4123, 0.3555], ["H", 0.9014, 0.7063, 0.2644], ["H", 0.4712, 0.8179, 0.2326], ["H", 0.4599, 0.4682, 0.247], ["H", 0.6487, 0.8023, 0.2784], ["H", 0.1471, 0.9775, 0.8818], ["H", 0.3641, 0.3346, 0.8771], ["H", 0.4672, 0.2021, 0.8463], ["H", 0.3278, 0.9901, 0.8668]]}, "structure_after_r2scan": {"lattice_angstrom": [[12.271, 0.0, 0.0], [-6.135, 10.627, 0.0], [0.0, 0.0, 24.247]], "sites_fractional": [["Mo", 0.2268, 0.7819, 0.0705], ["Te", 0.8935, 0.4469, 0.9965], ["Te", 0.8916, 0.4444, 0.1438], ["Mo", 0.3942, 0.1196, 0.07], ["Te", 0.0605, 0.7802, 0.996], ["Te", 0.0612, 0.7803, 0.1457], ["Mo", 0.2242, 0.2791, 0.0696], ["Te", 0.8954, 0.9481, 0.9958], ["Te", 0.8946, 0.9484, 0.1441], ["Mo", 0.3961, 0.6172, 0.0686], ["Te", 0.0608, 0.2819, 0.9947], ["Te", 0.0599, 0.2802, 0.1452], ["Mo", 0.5632, 0.9495, 0.0697], ["Te", 0.2263, 0.615, 0.9957], ["Te", 0.2292, 0.6138, 0.1422], ["Mo", 0.5634, 0.4494, 0.0698], ["Te", 0.2252, 0.1128, 0.9958], ["Te", 0.2263, 0.1153, 0.1449], ["Mo", 0.7282, 0.7809, 0.0699], ["Te", 0.3939, 0.4475, 0.9957], ["Te", 0.3931, 0.4484, 0.1417], ["Mo", 0.8949, 0.1162, 0.0697], ["Te", 0.563, 0.7828, 0.9948], ["Te", 0.5625, 0.7818, 0.1431], ["Mo", 0.7243, 0.2784, 0.0698], ["Te", 0.395, 0.9504, 0.9967], ["Te", 0.3954, 0.9537, 0.1427], ["Mo", 0.8947, 0.615, 0.0708], ["Te", 0.5604, 0.2823, 0.9949], ["Te", 0.561, 0.2837, 0.1447], ["Mo", 0.0614, 0.9463, 0.0708], ["Te", 0.7297, 0.6155, 0.9956], ["Te", 0.7284, 0.6153, 0.145], ["Mo", 0.0606, 0.4458, 0.0704], ["Te", 0.7282, 0.1145, 0.9948], ["Te", 0.7279, 0.1143, 0.1447], ["O", 0.5652, 0.5139, 0.7173], ["Sc", 0.422, 0.2661, 0.4048], ["Sc", 0.8168, 0.1587, 0.5591], ["Sc", 0.5419, 0.554, 0.3445], ["O", 0.7769, 0.313, 0.4015], ["O", 0.0339, 0.9045, 0.3736], ["O", 0.9975, 0.4654, 0.4617], ["O", 0.2035, 0.8166, 0.6437], ["Hf", 0.0773, 0.6534, 0.6123], ["O", 0.1712, 0.3275, 0.6603], ["O", 0.5387, 0.7795, 0.5528], ["O", 0.6148, 0.2666, 0.6502], ["Sc", 0.1895, 0.4845, 0.7783], ["O", 0.5761, 0.3957, 0.3631], ["O", 0.2842, 0.2608, 0.8844], ["Sc", 0.0571, 0.8884, 0.4576], ["Sc", 0.3958, 0.5418, 0.4568], ["Hf", 0.9349, 0.1464, 0.3276], ["Sc", 0.1253, 0.1698, 0.844], ["N", 0.4318, 0.3239, 0.5951], ["O", 0.1338, 0.0667, 0.6548], ["Sc", 0.246, 0.6113, 0.2738], ["O", 0.352, 0.8109, 0.5593], ["O", 0.0029, 0.009, 0.4962], ["O", 0.9949, 0.4951, 0.6596], ["O", 0.0657, 0.523, 0.2529], ["Hf", 0.651, 0.1397, 0.354], ["O", 0.1844, 0.8852, 0.7559], ["O", 0.2251, 0.1613, 0.4216], ["O", 0.7884, 0.4411, 0.7091], ["O", 0.4264, 0.7559, 0.6674], ["O", 0.3342, 0.5172, 0.5372], ["O", 0.676, 0.1437, 0.5074], ["Sc", 0.3169, 0.8141, 0.7023], ["O", 0.481, 0.2707, 0.4907], ["O", 0.3843, 0.7985, 0.2521], ["Hf", 0.518, 0.6388, 0.7023], ["Sc", 0.0913, 0.8846, 0.6777], ["O", 0.6438, 0.0943, 0.7225], ["Hf", 0.7946, 0.8812, 0.7336], ["Sc", 0.5485, 0.3088, 0.291], ["O", 0.4363, 0.8991, 0.459], ["O", 0.6731, 0.5127, 0.6185], ["O", 0.7463, 0.1602, 0.8173], ["Sc", 0.5522, 0.0846, 0.6491], ["Hf", 0.0393, 0.0257, 0.583], ["O", 0.782, 0.0979, 0.39], ["Hf", 0.9596, 0.5519, 0.7362], ["O", 0.8298, 0.2196, 0.2957], ["Hf", 0.2879, 0.3707, 0.5939], ["O", 0.1921, 0.3867, 0.4492], ["Hf", 0.5232, 0.3609, 0.6739], ["O", 0.961, 0.1381, 0.8749], ["Hf", 0.8324, 0.2145, 0.7396], ["Sc", 0.1865, 0.2121, 0.7178], ["N", 0.4548, 0.111, 0.8207], ["O", 0.2492, 0.711, 0.3426], ["O", 0.81, 0.8479, 0.4251], ["O", 0.7482, 0.3992, 0.298], ["O", 0.9328, 0.1905, 0.4932], ["O", 0.4069, 0.5371, 0.6361], ["Sc", 0.9015, 0.5389, 0.5066], ["N", 0.7288, 0.6336, 0.3782], ["O", 0.1819, 0.5597, 0.5986], ["O", 0.9174, 0.3682, 0.5657], ["O", 0.7656, 0.7463, 0.5543], ["Hf", 0.7992, 0.3956, 0.6259], ["O", 0.0056, 0.6872, 0.805], ["O", 0.1663, 0.3083, 0.7842], ["Hf", 0.8105, 0.0303, 0.8359], ["N", 0.3672, 0.2389, 0.7174], ["O", 0.9205, 0.7139, 0.4788], ["Sc", 0.1871, 0.0853, 0.3405], ["O", 0.2487, 0.6223, 0.8396], ["O", 0.518, 0.4546, 0.2697], ["O", 0.2393, 0.8769, 0.8726], ["O", 0.1687, 0.6473, 0.7393], ["O", 0.7376, 0.4873, 0.4619], ["O", 0.4627, 0.0625, 0.5708], ["Sc", 0.9243, 0.2911, 0.4259], ["N", 0.2722, 0.6449, 0.4524], ["O", 0.6047, 0.9198, 0.843], ["O", 0.122, 0.2023, 0.3116], ["Hf", 0.3785, 0.6711, 0.5932], ["O", 0.8869, 0.0365, 0.5963], ["O", 0.7194, 0.9667, 0.5118], ["O", 0.3145, 0.5156, 0.3074], ["Sc", 0.2127, 0.3696, 0.3563], ["O", 0.9922, 0.8504, 0.6021], ["O", 0.3671, 0.2011, 0.3272], ["O", 0.5472, 0.1358, 0.2862], ["Hf", 0.251, 0.8045, 0.4919], ["Hf", 0.5399, 0.9592, 0.532], ["O", 0.2065, 0.1797, 0.5474], ["O", 0.51, 0.9464, 0.3507], ["Sc", 0.4609, 0.7377, 0.8127], ["O", 0.4055, 0.0101, 0.7041], ["O", 0.8628, 0.973, 0.3081], ["O", 0.982, 0.3995, 0.7607], ["O", 0.5373, 0.17, 0.4038], ["Hf", 0.3292, 0.0813, 0.758], ["O", 0.9655, 0.5733, 0.3535], ["O", 0.3924, 0.8469, 0.7845], ["Sc", 0.8396, 0.0151, 0.4506], ["O", 0.3762, 0.5868, 0.7597], ["Hf", 0.7436, 0.673, 0.4613], ["Sc", 0.0402, 0.3697, 0.6262], ["O", 0.1168, 0.3264, 0.5556], ["O", 0.1405, 0.7802, 0.4226], ["Hf", 0.1958, 0.7449, 0.8151], ["Sc", 0.1473, 0.4917, 0.5128], ["O", 0.0973, 0.6576, 0.5286], ["O", 0.6599, 0.7305, 0.3006], ["O", 0.5634, 0.5519, 0.4925], ["O", 0.8485, 0.2497, 0.6539], ["O", 0.4981, 0.6821, 0.4003], ["O", 0.22, 0.9548, 0.5074], ["N", 0.7046, 0.7737, 0.6594], ["O", 0.6098, 0.772, 0.7632], ["O", 0.2339, 0.9407, 0.31], ["N", 0.8639, 0.0709, 0.7518], ["Hf", 0.4072, 0.7754, 0.3958], ["Sc", 0.1108, 0.5732, 0.3979], ["Hf", 0.583, 0.4307, 0.5444], ["Hf", 0.8338, 0.8112, 0.3426], ["O", 0.8489, 0.8864, 0.8175], ["O", 0.0706, 0.9741, 0.8741], ["Sc", 0.4008, 0.9599, 0.2918], ["O", 0.936, 0.7556, 0.2913], ["N", 0.9356, 0.8476, 0.7237], ["O", 0.7088, 0.3683, 0.5476], ["O", 0.8925, 0.5824, 0.5862], ["Sc", 0.0929, 0.784, 0.3419], ["O", 0.0045, 0.1561, 0.4055], ["Hf", 0.9265, 0.4155, 0.3015], ["Hf", 0.0125, 0.8709, 0.7994], ["Sc", 0.3579, 0.1356, 0.5442], ["O", 0.6462, 0.0103, 0.605], ["Sc", 0.7652, 0.4867, 0.3743], ["Hf", 0.7121, 0.8653, 0.5854], ["O", 0.9708, 0.6836, 0.6769], ["Hf", 0.5625, 0.0342, 0.7962], ["Hf", 0.8188, 0.6962, 0.6295], ["O", 0.3921, 0.4249, 0.3958], ["Sc", 0.6502, 0.2695, 0.4691], ["O", 0.1506, 0.0697, 0.777], ["Hf", 0.1165, 0.2075, 0.4769], ["N", 0.0442, 0.3893, 0.3576], ["H", 0.8907, 0.6809, 0.269], ["H", 0.4494, 0.81, 0.2263], ["H", 0.4591, 0.4574, 0.2442], ["H", 0.6428, 0.7828, 0.2768], ["H", 0.1401, 0.9646, 0.8873], ["H", 0.3474, 0.341, 0.8702], ["H", 0.4805, 0.1837, 0.8475], ["H", 0.3158, 0.9586, 0.8697]]}, "definitions": "The barrier for holes is the channel's valence edge less the insulator's, and that for electrons is the insulator's conduction edge less the channel's. By our own rule, the glass's valence edge passes over one filled level for every 20 anions, which in oxides usually puts it 0.2 to 0.7 eV under the highest, and with nitrogen can put it further. Its conduction edge passes over up to as many empty levels that are spread over fewer than ten atoms.", "run_times": ["r²SCAN and HSE06 on the channel in our DFT code, 2 runs (3 to 12 atoms): 17 to 235 s each on 16 vCPUs (AMD EPYC, Intel Xeon).", "melt, quench and vibrations of the glass with PET-MAD, 6 runs (101 atoms): 1,598 to 2,360 s each on 4 vCPUs (AMD EPYC).", "r²SCAN relaxation of the glass in our DFT code, 6 runs (101 atoms): 128 to 354 s each on 16 vCPUs (AMD EPYC, Intel Xeon).", "levels of the glass in our DFT code, once with HSE06 and twice with dielectric-dependent PBE0, 6 runs (101 atoms): 364 to 923 s each on 16 vCPUs (AMD EPYC, Intel Xeon).", "melt and quench of the film with PET-MAD, 16 runs (156 atoms): 2,751 to 3,419 s each on 4 vCPUs (AMD EPYC).", "relaxation of the sheet on the film with PET-MAD and D3, 16 runs (192 atoms): 539 to 906 s each on 4 vCPUs (AMD EPYC).", "r²SCAN+rVV10 relaxation of the stack in our DFT code, 16 runs (192 atoms): 168 to 335 s each on 16 vCPUs (AMD EPYC, Intel Xeon)."]}